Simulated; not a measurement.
{"formula": "C10H12CuN2O8S2", "space_group": "P2_1/c", "property": "one free layer's structure and bands, and the energy to peel it off the crystal", "method": {"name": "r²SCAN+rVV10, with HSE06 for the gap that is marked so", "program": "dft", "known_error": "Layers with moments or a Hubbard U are all but untested against measurement, and in our tests of r²SCAN+rVV10 on others its exfoliation energies lay within the wide scatter of measurements for three crystals and 35% under the one measurement for a fourth, the gaps of 11 monolayers were on average a fifth narrower than tunnelling spectra give on a substrate (which itself narrows them), and the ionisation energies of three dichalcogenides were within 0.15 eV of the usual values on a substrate, so that with the narrow gaps their affinities came out 0.4 to 0.6 eV too large, while wide-gap BN's ionisation energy was 1.5 eV too small. Those tests were all without HSE06."}, "notes": ["X lies along the layer's a, and Y along its b.", "The layer's values leave out spin–orbit coupling.", "The free layer keeps the order of spins that it has within the crystal, and no other was tried.", "The shortest contact between the crystal's layers is H–O.", "The layer was relaxed with about 14 Å of vacuum between its images, keeping its symmetry, and wasn't tested for distortions or unstable vibrations. Its cell is converged to about 0.3% by its stress, with any steps made between relaxations in fixed cells.", "The space group and the ground state are the bulk crystal's, as are the sizes of the errors in the later notes, though their warnings about the method hold for the layer too.", "The remaining notes are on the crystal's structure and ground state.", "r²SCAN binds monovalent Cu in oxides too weakly against divalent Cu and the metal, by about 0.1 eV for each Cu atom in our test against measurement. So it makes Cu₂O unstable against CuO and Cu, though the real one is stable.", "Without a U, the gap in r²SCAN+rVV10 of a compound with moments on an open d shell can be several times too narrow.", "r²SCAN+rVV10 can choose the wrong magnetic order, or give one to a crystal that really has none."], "caution": "Some of these results are doubtful; see the notes after them.", "values": {"exfoliation_energy_meV_per_Å2": 16.2, "exfoliation_energy_meV_per_atom": 20, "layer_band_gap_eV": 1.99, "layer_gap_is_direct": null, "layer_least_direct_gap_within_one_spin_eV": 2.0, "layer_least_direct_gap_at": "a point 0.7 of the way from Γ to Y", "layer_band_gap_hse06_eV": 4.4, "layer_ionisation_energy_eV": 6.15, "layer_electron_affinity_eV": 4.16, "layer_magnetic_order": "ferromagnetic", "layer_net_moment_μB_per_formula_unit": 1.0, "layer_thickness_between_outermost_nuclei_Å": 6.99, "layer_strain_when_freed_percent": {"least": -1.9, "greatest": -0.4}, "layer_spacing_in_the_crystal_Å": 7.76, "shortest_contact_between_layers_Å": 2.16}, "structure": {"free_layer": {"layer_group_in_its_standard_setting": "p2_1/b11", "cell": {"a": 8.575, "b": 9.963, "gamma": 90.0}, "columns": ["element", "x", "y", "height_Å", "moment_within_its_sphere_μB"], "atoms": [["N", 0.5393, 0.1655, -1.045, 0.05], ["N", 0.9607, 0.6655, -1.045, 0.05], ["N", 0.0393, 0.3345, 1.045, 0.05], ["N", 0.4607, 0.8345, 1.045, 0.05], ["H", 0.7172, 0.7586, -3.494, 0.0], ["H", 0.7828, 0.2586, -3.494, 0.0], ["H", 0.6059, 0.4598, -3.466, 0.0], ["H", 0.8941, 0.9598, -3.466, 0.0], ["H", 0.0799, 0.442, -2.26, 0.0], ["H", 0.4201, 0.942, -2.26, 0.0], ["H", 0.7318, 0.0743, -1.869, 0.0], ["H", 0.7682, 0.5743, -1.869, 0.0], ["H", 0.0157, 0.3047, -1.713, 0.0], ["H", 0.4843, 0.8047, -1.713, 0.0], ["H", 0.1455, 0.7733, -0.257, 0.0], ["H", 0.3545, 0.2733, -0.257, 0.0], ["H", 0.6455, 0.7267, 0.257, 0.0], ["H", 0.8545, 0.2267, 0.257, 0.0], ["H", 0.5157, 0.1953, 1.713, 0.0], ["H", 0.9843, 0.6953, 1.713, 0.0], ["H", 0.2318, 0.4257, 1.869, 0.0], ["H", 0.2682, 0.9257, 1.869, 0.0], ["H", 0.5799, 0.058, 2.26, 0.0], ["H", 0.9201, 0.558, 2.26, 0.0], ["H", 0.1059, 0.0402, 3.466, 0.0], ["H", 0.3941, 0.5402, 3.466, 0.0], ["H", 0.2172, 0.7414, 3.494, 0.0], ["H", 0.2828, 0.2414, 3.494, 0.0], ["Cu", 0.0, 0.5, 0.0, 0.69], ["Cu", 0.5, 0.0, 0.0, 0.69], ["C", 0.6854, 0.2653, -2.811, 0.0], ["C", 0.8146, 0.7653, -2.811, 0.0], ["C", 0.5887, 0.3765, -2.785, 0.0], ["C", 0.9113, 0.8766, -2.785, 0.0], ["C", 0.6581, 0.1622, -1.915, 0.0], ["C", 0.8419, 0.6622, -1.915, 0.0], ["C", 0.0297, 0.882, -1.839, 0.0], ["C", 0.4703, 0.382, -1.839, 0.0], ["C", 0.0529, 0.7738, -0.993, 0.0], ["C", 0.4471, 0.2738, -0.993, 0.0], ["C", 0.5529, 0.7262, 0.993, 0.0], ["C", 0.9471, 0.2262, 0.993, 0.0], ["C", 0.5297, 0.618, 1.839, 0.0], ["C", 0.9703, 0.118, 1.839, 0.0], ["C", 0.1581, 0.3378, 1.915, 0.0], ["C", 0.3419, 0.8378, 1.915, 0.0], ["C", 0.0887, 0.1235, 2.785, 0.0], ["C", 0.4113, 0.6235, 2.785, 0.0], ["C", 0.1854, 0.2347, 2.811, 0.0], ["C", 0.3146, 0.7347, 2.811, 0.0], ["O", 0.2395, 0.5204, -2.798, 0.0], ["O", 0.2605, 0.0204, -2.798, 0.0], ["O", 0.0349, 0.138, -1.903, 0.0], ["O", 0.4651, 0.638, -1.903, 0.0], ["O", 0.5063, 0.9017, -1.732, 0.03], ["O", 0.9937, 0.4017, -1.732, 0.03], ["O", 0.2174, 0.0255, -0.386, 0.0], ["O", 0.2826, 0.5255, -0.386, 0.0], ["O", 0.7174, 0.4745, 0.386, 0.0], ["O", 0.7826, 0.9745, 0.386, 0.0], ["O", 0.0063, 0.5983, 1.732, 0.03], ["O", 0.4937, 0.0983, 1.732, 0.03], ["O", 0.5349, 0.362, 1.903, 0.0], ["O", 0.9651, 0.862, 1.903, 0.0], ["O", 0.7395, 0.9797, 2.798, 0.0], ["O", 0.7605, 0.4796, 2.798, 0.0], ["S", 0.1464, 0.0289, -1.713, 0.0], ["S", 0.3536, 0.5289, -1.713, 0.0], ["S", 0.6464, 0.4711, 1.713, 0.0], ["S", 0.8536, 0.9711, 1.713, 0.0]], "relaxed_in": "r²SCAN+rVV10"}, "bulk_crystal": {"cell": {"a": 8.931, "b": 8.743, "c": 9.999, "beta": 119.63}, "sites": [["N", "4e", 0.1358, 0.0368, 0.2244], ["H", "4e", 0.0336, 0.6473, 0.783], ["H", "4e", 0.2167, 0.5148, 0.3991], ["H", "4e", 0.246, 0.2253, 0.1841], ["H", "4e", 0.2877, 0.5795, 0.5655], ["H", "4e", 0.4299, 0.1103, 0.6568], ["H", "4e", 0.4422, 0.2196, 0.9629], ["Cu", "2a", 0, 0, 0], ["C", "4e", 0.1258, 0.5544, 0.8275], ["C", "4e", 0.229, 0.5295, 0.9838], ["C", "4e", 0.2463, 0.1549, 0.2731], ["C", "4e", 0.3464, 0.0902, 0.5352], ["C", "4e", 0.3541, 0.1847, 0.4278], ["O", "4e", 0.0467, 0.7209, 0.0437], ["O", "4e", 0.2213, 0.0066, 0.9976], ["O", "4e", 0.2442, 0.5452, 0.246], ["O", "4e", 0.3572, 0.7404, 0.6689], ["S", "4e", 0.2161, 0.6487, 0.1214]], "relaxed_in": "r²SCAN+rVV10", "starting_structure": "a measured one from the Crystallography Open Database"}}, "ground_state": {"method": "r²SCAN+rVV10", "program": "dft", "energy_above_hull_meV_per_atom": 223, "magnetic_order": "ferromagnetic", "kind_of_order_is_decided_in_this_method": false}, "notes_on_the_results": {"notes": ["The layer's gap comes out indirect, with its valence top at Γ and its conduction bottom at S, but by under 0.1 eV, too little for the method to settle.", "In HSE06, by the DFT code, at the same positions and without spin–orbit coupling, the layer's gap is 4.40 eV. The crystal's gap in HSE06 is 4.36 eV.", "The remaining notes are on the crystal's structure and ground state.", "The magnetic order is undecided, since the lowest states are too close to rank with confidence.", "The gap depends on the order: in r²SCAN+rVV10 and on the same k-points, another state, with opposed spins and no net moment, has a gap that is 0.06 eV wider."]}, "run_times": {"this_property": ["r²SCAN+rVV10 single point, 15 runs (70 atoms, spin-polarised): from 29 s (9 k-points, cell with vacuum) to 55 s (36 k-points) on 16 vCPUs (AMD EPYC), summing to 10 min.", "r²SCAN+rVV10 relaxation in a fixed cell, 7 runs (70 atoms, spin-polarised): from 57 s (9 k-points, cell with vacuum, 7 steps) to 1.8 min (36 k-points, 9 steps) on 16 vCPUs (AMD EPYC), summing to 8.7 min.", "r²SCAN+rVV10 single point with band energies, 2 runs (70 atoms, 9 k-points, spin-polarised, cell with vacuum): 81 s (bands at 27 k-points) and 2.4 min (bands at 49 k-points) on 16 vCPUs (AMD EPYC).", "HSE06 single point with band energies, 2 runs (70 atoms, spin-polarised): 2.0 min (20 k-points, bands at 3 k-points) and 2.6 min (4 k-points, bands at 4 k-points, cell with vacuum) on 32 vCPUs (AMD EPYC).", "Together these used 8.4 vCPU-hours."]}}